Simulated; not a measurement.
{"formula": "RbTlNpSe3", "space_group": "P2_1/m", "property": "band gap", "method": {"name": "HSE06, without phonons or spin–orbit coupling", "program": "dft", "known_error": "We have no test on such magnets, and in our tests on four magnetic dioxides of actinides HSE06 missed the measured gap by 0.3 eV on average."}, "notes": ["Whether the gap is direct is judged in the zone of the magnetic cell, which is twice as large as the crystal's primitive cell and folds its bands.", "Spin–orbit coupling, which is left out, may narrow this gap.", "In our tests on 202 insulators with thallium, it took 0.15 eV off the gap in the median, and up to 1.0.", "HSE06 with spin–orbit coupling isn't set up here for magnets.", "The remaining notes are on the crystal's structure and ground state.", "A partly filled 5f shell has several states in r²SCAN, and a calculation can end in one that is up to 0.1 eV per atom above the lowest, with another gap and another ranking of the magnetic orders.", "The ground state's moments on neptunium are the spins alone, without the orbital moments that spin–orbit coupling brings. The real moments on neptunium, and their order, may be quite different, or they may vanish.", "r²SCAN puts the filled 5f levels of neptunium too high and the empty ones too low, so the real gap may be much wider than r²SCAN's.", "The ground state's band edges weren't searched for again with spin–orbit coupling, so its gap with that may be too wide. The ground state's two gaps alone don't show whether spin–orbit coupling has inverted the bands.", "r²SCAN+rVV10 can choose the wrong magnetic order, or give one to a crystal that really has none."], "caution": "Some of these results are doubtful; see the notes after them.", "values": {"band_gap_eV": 1.69, "gap_type": "indirect", "least_direct_gap_eV": 1.81, "band_gap_with_spin_orbit_eV": null}, "structure": {"cell": {"a": 8.519, "b": 4.266, "c": 10.568, "beta": 95.37}, "sites": [["Rb", "2e", 0.0908, 0.25, 0.1798], ["Tl", "2e", 0.7575, 0.25, 0.5024], ["Np", "2e", 0.4118, 0.25, 0.8307], ["Se", "2e", 0.1381, 0.25, 0.6787], ["Se", "2e", 0.4695, 0.25, 0.3071], ["Se", "2e", 0.6956, 0.25, 0.0089]], "relaxed_in": "r²SCAN+rVV10", "starting_structure": "a calculated one from the Alexandria database"}, "ground_state": {"method": "r²SCAN+rVV10", "program": "dft", "energy_above_hull_meV_per_atom": 7, "band_gap_eV": 0.87, "band_gap_with_spin_orbit_eV": 0.48, "magnetic_order": "antiferromagnetic", "kind_of_order_is_decided_in_this_method": false}, "notes_on_the_results": {"notes": ["HSE06's state is the lower of two that were found with the d or f orbitals filled differently, by 10 meV per atom.", "The remaining notes are on the crystal's structure and ground state.", "The magnetic order is undecided, since the lowest states are too close to rank with confidence.", "The gap depends on the order: in r²SCAN+rVV10 and on the same k-points, another state, with a net moment of 0.8 μB per formula unit, has a gap that is 0.08 eV narrower."]}, "run_times": {"this_property": ["HSE06 single point with band energies, 2 runs (24 atoms, 15 k-points, bands at 10 k-points, spin-polarised): 28 to 44 min each on 32 vCPUs (Intel Xeon).", "PBEsol+U single point, 2 runs (24 atoms, 6 k-points, spin-polarised): 2.9 to 3.9 min each on 4 vCPUs (Intel Xeon).", "PBEsol+U search for the lowest filling of the orbitals (24 atoms, 6 k-points, spin-polarised, light settings): 4.5 min on 4 vCPUs (Intel Xeon).", "Together these used 39 vCPU-hours."]}}